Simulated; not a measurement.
{"material": "amorphous Zr₅₇Al₃₂Nb₁₁ oxide", "nominal_atomic_percent": {"Al": 11.05, "Nb": 3.8, "O": 65.46, "Zr": 19.69}, "how_its_cells_were_made": "The learned potential PET-MAD-S 1.6 cooled 6 melts of about 101 atoms (starting temperature 3600 to 3900 K) at 78 to 86 K/ps, with its pressure corrected to DFT's, to 45% of their starting temperature, and then to 300 K in a few ps. VASP, in r²SCAN+rVV10 without spin, then relaxed each glass's atoms and volume at 0 K. Springs kept the hot anions from pairing. So fast a quench leaves more disorder than a real glass has, and the composition may really crystallise or unmix.", "cell": "Number 2 of 6. One cell's values scatter about the glass's.", "atoms_in_the_cell": {"Al": 10, "Nb": 4, "O": 65, "Zr": 20}, "structure": {"method": "A learned potential's quench, last relaxed in r²SCAN+rVV10 by our DFT code.", "cubic_cell_side_angstrom": 10.614, "positions_angstrom": {"Al": [[9.53, 7.79, 0.53], [3.58, 6.83, 6.03], [5.22, 10.45, 0.35], [6.89, 7.49, 5.38], [8.96, 6.38, 7.61], [7.71, 10.49, 4.76], [0.08, 9.8, 4.21], [3.93, 7.63, 10.35], [10.1, 1.32, 2.01], [6.62, 8.11, 9.49]], "Nb": [[2.56, 0.9, 8.92], [1.77, 4.14, 5.72], [9.57, 3.47, 4.44], [2.72, 2.54, 2.09]], "O": [[7.47, 7.04, 3.78], [8.98, 0.82, 0.77], [6.79, 3.98, 8.77], [3.66, 5.52, 7.33], [8.4, 6.81, 6.04], [5.4, 8.36, 3.14], [3.27, 8.16, 4.74], [4.16, 3.02, 0.96], [3.96, 6.57, 1.21], [5.08, 7.31, 9.02], [6.67, 9.67, 8.57], [2.66, 8.6, 2.33], [8.85, 1.85, 8.58], [9.64, 6.08, 0.2], [0.89, 2.85, 4.69], [4.39, 10.5, 5.21], [0.7, 2.59, 1.86], [5.89, 4.08, 6.44], [9.11, 7.88, 2.21], [6.58, 0.97, 10.61], [1.2, 4.06, 10.12], [6.78, 6.21, 0.96], [3.36, 3.29, 5.9], [0.78, 6.46, 2.44], [7.03, 1.21, 5.76], [7.5, 6.63, 8.72], [4.15, 0.84, 10.07], [9.38, 10.45, 5.18], [10.42, 7.13, 8.14], [4.78, 5.15, 3.37], [1.44, 10.05, 7.89], [5.42, 6.87, 6.14], [1.23, 10.57, 5.32], [9.4, 3.58, 0.04], [2.61, 7.85, 7.16], [2.89, 9.11, 10.17], [6.65, 3.56, 0.68], [7.54, 10.26, 3.03], [3.85, 10.58, 7.66], [2.45, 6.64, 9.68], [1.04, 1.86, 7.98], [9.45, 9.97, 8.15], [9.56, 2.41, 6.28], [9.05, 4.63, 8.05], [0.2, 10.42, 2.57], [8.95, 2.03, 3.17], [2.76, 0.57, 2.14], [10.49, 5.12, 5.11], [5.52, 8.73, 0.35], [7.97, 3.92, 5.17], [1.2, 4.4, 7.52], [6.09, 1.69, 8.02], [8.05, 8.64, 10.57], [3.38, 2.7, 8.77], [5.3, 0.29, 2.04], [6.22, 2.65, 3.33], [6.85, 9.24, 5.67], [3.56, 2.54, 3.64], [0.27, 8.7, 10.58], [9.47, 4.68, 2.83], [0.13, 8.11, 4.51], [1.45, 0.81, 10.41], [2.6, 5.73, 4.9], [2.31, 4.54, 2.11], [4.67, 4.76, 9.74]], "Zr": [[5.79, 10.61, 6.94], [10.37, 0.56, 6.91], [9.58, 6.67, 3.96], [2.69, 6.58, 2.95], [5.33, 2.64, 9.72], [7.59, 2.91, 7.01], [2.72, 4.75, 8.97], [5.08, 3.6, 4.62], [7.11, 1.44, 2.04], [1.3, 8.1, 8.78], [7.04, 8.12, 2.07], [2.74, 9.62, 6.19], [0.29, 4.7, 1.33], [5.63, 5.59, 7.9], [4.12, 9.78, 3.33], [5.17, 4.93, 1.4], [8.31, 0.13, 9.58], [1.63, 9.79, 1.08], [7.96, 4.89, 10.29], [10.39, 3.32, 8.79]]}}, "density": {"method": "The volume that VASP's r²SCAN+rVV10 gave after the learned potential's quench.", "known_error": "It was 4% from the measured density (root mean square) in 45 oxide glasses and dense films.", "g_per_cm3": 4.87}, "thermal_conductivity": {"method": "Calculated by the harmonic theory of Allen and Feldman, in r²SCAN+rVV10 without spin, by our plane-wave PAW DFT code. That relaxed the cell's atoms again at its volume, to 0.003 eV/Å, and found its force constants by perturbation theory, at 500 eV and Γ. They were interpolated to 4×4×4 wavevectors, with the long-ranged forces of the Born charges. A mode's diffusivity sums its couplings to the others by the heat flux, and we gave that sum's delta function a Gaussian's standard deviation of 1.2 meV, which is four spacings of the lower half of the modes. The modes have Bose–Einstein statistics, and the structure is frozen at every temperature. Anharmonicity, the long free paths of sound waves, any electrons' heat and a film's interfaces are left out.", "known_error": "It usually reads low, and it failed its check on films. For about 55 bulk oxide glasses at room temperature, it gave a median 0.8 of the measured value, and 0.65 to 1.1 for eight in ten. About a quarter of those were measured as diffusivities, which we multiplied by our own heat capacities. For 19 oxide and nitride films the median was 0.8 too, but that range was 0.5 to 1.6, and it predicted the changes between one laboratory's films no better than assuming none. In–Zn and In–Ga–Zn oxides read 0.45 to 0.75, and no oxide of Hf or Zr could be checked. Other temperatures are nearly unchecked, and the cold values can be much lower still, as Si₃N₄'s was at 100 K.", "at_300_k_w_per_m_k": 1.06, "along_x_y_and_z_at_300_k_w_per_m_k": [1.12, 1.02, 1.04], "by_temperature_w_per_m_k": {"100 K": 0.483, "150 K": 0.702, "200 K": 0.863, "250 K": 0.978, "300 K": 1.06, "400 K": 1.16, "500 K": 1.22, "600 K": 1.26}}, "dielectric_response": {"method": "Perturbation theory in r²SCAN+rVV10 by our DFT code, on a shifted 2×2×2 mesh, with the ions' part from the harmonic modes at Γ. One soft mode can dominate that part in a cell.", "known_error": "These weren't themselves checked against measurements. In 356 oxide cells both constants were a median 2% above those of a method in VASP, whose static constant erred by about 25% against measured oxides. That one was 1.6 to 1.8 times too high for five of nine films with much La or Zr, and only 0.4 to 0.6 of the four highest measured constants, those of Nb₂O₅, SrTa₂O₆, LaLuO₃ and a bismuth borate.", "electronic_dielectric_constant": 4.25, "static_dielectric_constant": 19.7, "mean_born_charges_e": {"Al": 3.04, "Nb": 5.62, "O": -2.37, "Zr": 5.06}}, "run_times": ["r²SCAN+rVV10 relaxation, perturbation theory with a field and Allen–Feldman sums in our DFT code (99 atoms): 471 s on 16 vCPUs (AMD EPYC)."]}